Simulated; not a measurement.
{"material": "amorphous Si₇₆B₂₄ oxynitride with 30% N", "nominal_atomic_percent": {"B": 9.11, "N": 18.61, "O": 43.43, "Si": 28.84}, "how_its_cells_were_made": "The learned potential PET-MAD-S 1.6 cooled 6 melts of about 101 atoms (starting temperature 4300 to 4500 K) at 120 K/ps, with its pressure corrected to DFT's, to 45% of their starting temperature, and then to 300 K in a few ps. VASP, in r²SCAN+rVV10 without spin, then relaxed each glass's atoms and volume at 0 K. Springs kept the hot anions from pairing. So fast a quench leaves more disorder than a real glass has, and the composition may really crystallise or unmix.", "caution": "Some of these results are doubtful; see the notes after them.", "cell": "Number 1 of 6. One cell's values scatter about the glass's.", "atoms_in_the_cell": {"B": 9, "N": 19, "O": 43, "Si": 29}, "structure": {"method": "A learned potential's quench, last relaxed in r²SCAN+rVV10 by our DFT code.", "cubic_cell_side_angstrom": 10.908, "positions_angstrom": {"B": [[6.27, 4.94, 2.01], [1.84, 9.89, 8.78], [2.71, 0.44, 6.68], [0.81, 0.22, 10.46], [9.79, 5.37, 8.49], [3.84, 3.72, 5.52], [4.16, 7.66, 6.26], [7.9, 0.71, 0.19], [0.7, 6.3, 0.8]], "N": [[3.81, 2.7, 1.81], [3.36, 3.29, 6.83], [5.14, 3.03, 5.41], [7.25, 4.17, 1.23], [1.14, 6.43, 10.33], [7.3, 6.22, 10.11], [10.62, 0.29, 9.42], [10.25, 6.81, 8.12], [1.83, 10.82, 7.69], [8.55, 10.32, 0.28], [7.31, 9.82, 2.93], [5.03, 6.73, 6.4], [5.52, 4.34, 3.09], [10.42, 0.74, 6.34], [1.23, 6.73, 5.5], [3.11, 4.44, 4.46], [5.56, 1.28, 3.37], [7.73, 0.87, 5.17], [6.16, 8.7, 0.51]], "O": [[0.95, 4.08, 6.0], [5.99, 6.21, 1.61], [4.68, 10.77, 1.29], [3.2, 8.52, 6.07], [9.84, 8.31, 6.21], [1.54, 8.55, 8.55], [9.63, 3.28, 2.26], [3.28, 8.5, 1.04], [2.1, 0.86, 5.52], [1.89, 10.38, 10.09], [5.86, 9.85, 4.92], [9.1, 3.14, 5.76], [7.52, 3.46, 9.53], [8.75, 9.33, 8.5], [9.69, 5.74, 5.56], [7.53, 7.39, 7.09], [8.82, 4.83, 7.76], [0.48, 4.93, 3.61], [2.94, 4.97, 1.75], [7.2, 0.98, 9.95], [2.55, 8.0, 3.57], [5.79, 2.22, 8.04], [1.79, 4.88, 8.27], [7.18, 5.12, 5.77], [7.95, 1.54, 1.26], [1.05, 9.59, 2.11], [8.26, 7.74, 1.32], [1.21, 3.01, 2.01], [0.27, 0.67, 3.6], [0.72, 0.78, 0.8], [0.0, 5.15, 1.06], [8.39, 1.69, 7.74], [0.95, 9.5, 5.09], [0.92, 2.41, 8.05], [4.05, 0.68, 6.88], [10.42, 4.59, 9.41], [4.97, 8.5, 2.88], [1.96, 3.7, 10.52], [2.73, 0.54, 2.76], [7.57, 2.99, 3.57], [10.44, 8.59, 10.25], [0.99, 7.15, 1.77], [6.87, 7.39, 4.49]], "Si": [[8.09, 2.93, 2.06], [6.62, 6.65, 5.93], [1.77, 3.57, 7.3], [9.52, 9.9, 9.84], [8.89, 8.07, 7.53], [2.03, 8.33, 2.07], [4.69, 2.18, 6.85], [2.48, 3.48, 1.13], [0.36, 0.86, 7.87], [1.5, 5.07, 4.84], [3.86, 4.23, 2.89], [1.11, 4.84, 9.72], [0.47, 7.63, 9.35], [0.06, 4.11, 2.3], [7.22, 2.06, 8.76], [7.39, 4.67, 10.53], [1.2, 0.27, 2.3], [6.0, 2.86, 3.95], [6.73, 0.14, 4.13], [8.67, 4.62, 6.15], [1.94, 8.24, 5.02], [10.61, 6.87, 6.22], [0.63, 0.21, 5.12], [4.76, 9.13, 1.38], [6.26, 8.73, 3.82], [7.66, 9.28, 1.35], [4.22, 1.08, 2.31], [6.89, 7.13, 0.55], [8.83, 1.54, 6.14]]}}, "density": {"method": "The volume that VASP's r²SCAN+rVV10 gave after the learned potential's quench.", "known_error": "It was 4% from the measured density (root mean square) in 45 oxide glasses and dense films.", "g_per_cm3": 2.39}, "thermal_conductivity": {"method": "Calculated by the harmonic theory of Allen and Feldman, in r²SCAN+rVV10 without spin, by our plane-wave PAW DFT code. That relaxed the cell's atoms again at its volume, to 0.003 eV/Å, and found its force constants by perturbation theory, at 500 eV and Γ. They were interpolated to 4×4×4 wavevectors, with the long-ranged forces of the Born charges. A mode's diffusivity sums its couplings to the others by the heat flux, and we gave that sum's delta function a Gaussian's standard deviation of 1.7 meV, which is four spacings of the lower half of the modes. The modes have Bose–Einstein statistics, and the structure is frozen at every temperature. Anharmonicity, the long free paths of sound waves, any electrons' heat and a film's interfaces are left out.", "known_error": "It usually reads low, and it failed its check on films. For about 55 bulk oxide glasses at room temperature, it gave a median 0.8 of the measured value, and 0.65 to 1.1 for eight in ten. About a quarter of those were measured as diffusivities, which we multiplied by our own heat capacities. For 19 oxide and nitride films the median was 0.8 too, but that range was 0.5 to 1.6, and it predicted the changes between one laboratory's films no better than assuming none. In–Zn and In–Ga–Zn oxides read 0.45 to 0.75, and no oxide of Hf or Zr could be checked. Other temperatures are nearly unchecked, and the cold values can be much lower still, as Si₃N₄'s was at 100 K.", "at_300_k_w_per_m_k": 0.859, "along_x_y_and_z_at_300_k_w_per_m_k": [0.775, 0.889, 0.911], "by_temperature_w_per_m_k": {"100 K": 0.382, "150 K": 0.556, "200 K": 0.686, "250 K": 0.783, "300 K": 0.859, "400 K": 0.964, "500 K": 1.03, "600 K": 1.08}}, "dielectric_response": {"method": "Perturbation theory in r²SCAN+rVV10 by our DFT code, on a shifted 2×2×2 mesh, with the ions' part from the harmonic modes at Γ. One soft mode can dominate that part in a cell.", "known_error": "These weren't themselves checked against measurements. In 356 oxide cells both constants were a median 2% above those of a method in VASP, whose static constant erred by about 25% against measured oxides. That one was 1.6 to 1.8 times too high for five of nine films with much La or Zr, and only 0.4 to 0.6 of the four highest measured constants, those of Nb₂O₅, SrTa₂O₆, LaLuO₃ and a bismuth borate.", "electronic_dielectric_constant": 2.64, "static_dielectric_constant": 4.72, "mean_born_charges_e": {"B": 2.02, "N": -1.99, "O": -1.69, "Si": 3.18}}, "notes_on_the_results": {"caution": ["In this cell, as last relaxed in r²SCAN+rVV10 by our DFT code, boron has only two neighbours within 2 Å at 1 of 9 sites. The learned potential's fast quench often leaves such atoms, which a real glass needn't have. In r²SCAN+rVV10, cells with them typically have a harmonic mode at 1,800 to 2,100 cm⁻¹, which cells without them lack."]}, "run_times": ["r²SCAN+rVV10 relaxation, perturbation theory with a field and Allen–Feldman sums in our DFT code (100 atoms): 358 s on 16 vCPUs (AMD EPYC)."]}